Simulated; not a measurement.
{"formula": "SrCaGe2", "space_group": "Pmc2_1", "property": "surface energy and work function", "of": {"face": "(0 0 1)", "terminations": ["Sr, with Ge at 1.22 Å beneath it as cut", "Ca, with Ge at 1.26 Å beneath it as cut"]}, "method": {"name": "r²SCAN on a slab", "program": "dft", "known_error": "In our r²SCAN tests, work functions were 0.2 eV too low on average and up to 0.7 (37 faces of 16 crystals), and five elements' mean surface energies within 21% of measurement; compounds' are untested."}, "notes": ["The surface stress is rough: in our test on one face of a metal, it went from 0.8 to 1.9 N/m with the mesh and the thickness.", "The slab's two sides differ, so its energy and stress are their means, and any pair of numbers is in the order of the terminations.", "The slab is bare and stoichiometric. A learned potential (PET-OMat) chose its cut and starting positions, from which r²SCAN relaxed it, with its middle held. A reconstruction may have been missed, and no other thickness was tried."], "structure": {"cell": {"a": 4.082, "b": 6.016, "c": 8.697}, "sites": [["Sr", "2a", 0, 0.133, 0], ["Ca", "2b", 0.5, 0.367, 0.3626], ["Ge", "2a", 0, 0.3797, 0.6406], ["Ge", "2b", 0.5, 0.1405, 0.7182]], "relaxed_in": "r²SCAN", "starting_structure": "a calculated one from the Alexandria database", "slab": {"atoms": 16, "thickness_A": 17.4, "surface_cell": {"a": 4.08, "b": 6.02, "gamma": 90.0}}}, "values": {"mean_surface_energy_J_per_m2": 0.96, "work_function_eV": [2.23, 2.1], "mean_tensile_surface_stress_averaged_over_directions_N_per_m": 0.8, "outer_atoms_move_out_from_slab_middle_A": [{"Sr": -0.01}, {"Ca": -0.31}]}, "ground_state": {"method": "r²SCAN", "program": "dft", "energy_above_hull_meV_per_atom": 29, "magnetic_order": "none"}, "notes_on_the_results": {"notes": ["The cut breaks 16.3 Sr–Ca (3.83 Å), 12.2 Ca–Ge (3.17 to 3.38 Å) and 12.2 Sr–Ge (3.19 to 3.46 Å) bonds per nm², for the two new faces together.", "Another cut of this face gives 1.0 J/m², as the mean of its two sides."]}, "run_times": {"this_property": ["The learned potential PET-OMat, first guess at the structure, which DFT may not use (8 atoms): 9 s on 4 vCPUs (AMD EPYC).", "The learned potential PET-OMat, screening and relaxations of candidate slabs, 3 runs (at most 112 atoms): from 28 s (1 face) to 1.8 min (13 faces) on 16 vCPUs, summing to 3.3 min.", "r²SCAN relaxation in a fixed cell, 5 runs (cell with vacuum): from 51 s (16 atoms, 54 k-points, 5 steps) to 2.6 min (32 atoms, 27 k-points, 5 steps) on 16 vCPUs (Intel Xeon), summing to 7.9 min.", "r²SCAN single point, 9 runs: from 13 s (8 atoms, 1,008 k-points) to 2.2 min (32 atoms, 70 k-points, cell with vacuum) on 16 vCPUs, summing to 7.5 min.", "Together these used 5.0 vCPU-hours.", "These runs were for 5 cuts of its faces together."]}}